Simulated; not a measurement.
{"title": "Next cycle's ligand exchange, on α-cristobalite SiO₂(101) with 4.9 single silanols per nm²: first TaCl₅ binds at O–H and loses Cl as HCl; then H₂O replaces the grafted group's Cl with OH, releasing HCl (four times); and in this step AlMe₃ monomer binds at the grafted group's O–H and loses Me as CH₄", "sort": "next cycle's ligand exchange", "process": "Steps of this sort occur in a precursor's half-cycle of atomic layer deposition. These molecules and this surface are one of many combinations that were calculated for comparison, and need not be a working process.", "equation": "Ta–O–H* + AlMe₃ → Ta–O–AlMe₂* + CH₄", "notation": "A star marks what is bound to the surface. The atoms before a grafted atom count the surface's hydrogens that its ligands have taken, and it may be bonded to more. Me is methyl. AlMe₃ arrives as a monomer. Such compounds can form dimers or chains, and the energies leave out what it takes to part those.", "surface": "α-cristobalite SiO₂(101) with 4.9 single silanols per nm², carrying the product of O–H* + TaCl₅ → O–TaCl₄* + HCl, and then of O–TaCl₄* + H₂O → O–TaCl₃(OH)* + HCl, and then of O–TaCl₃(OH)* + H₂O → O–TaCl₂(OH)₂* + HCl, and then of O–TaCl₂(OH)₂* + H₂O → O–TaCl(OH)₃* + HCl, and then of O–TaCl(OH)₃* + H₂O → O–Ta(OH)₄* + HCl. Its Ta atom is bonded to one O and one OH of the face's own", "molecules": ["TaCl₅, tantalum pentachloride", "H₂O, water", "AlMe₃, trimethylaluminium (TMA)", "CH₄, methane"], "series": [{"series": "on α-cristobalite SiO₂(101) with 4.9 single silanols per nm²: first TaCl₅ binds at O–H and loses Cl as HCl; then H₂O replaces the grafted group's Cl with OH, releasing HCl (four times); and in this step MMe₃ binds at the grafted group's O–H and loses Me as CH₄", "what_changes": "the central atom M", "here": "Al (monomer)"}, {"series": "on α-cristobalite SiO₂(101) with 4.9 single silanols per nm², at a grafted M–OH: AlMe₃ monomer binds at O–H and loses Me as CH₄", "what_changes": "the hydroxide or amide that is grafted beneath", "here": "Ta(OH)₄"}], "method": {"slab": "The slab was cut from the bulk crystal, with two sheets of tetrahedra. Its lowest layers are held at the bulk's places, and their cut bonds are capped with H. Its top was annealed with the learned potential PET-MAD-S 1.6, and r²SCAN+rVV10 then chose among several forms. The cell has r²SCAN+rVV10's own lattice constants. For this record DFT relaxed all but the 40 held atoms of the slab's 120 (TaSi₃₂H₁₉O₆₈), in a periodic cell of 12.86 by 12.86 Å at 99° (1.63 nm²) that is 27.5 Å high. Any DFT that went into making the slab beforehand, as for its lattice constants, was done in our DFT code, another plane-wave PAW code.", "dft": "Plane-wave PAW DFT in VASP 6.6.1, with a cutoff of 500 eV, the Γ point alone, Gaussian smearing of 0.01 eV and a dipole correction. Each gas is one molecule in a box, at the same cutoff. The PAW datasets are VASP's Al, C_GW_new, H_GW, O_GW_new, Si and Ta_sv_GW, whose projectors are applied in real space on slabs. Structures were converged on r²SCAN+rVV10's own forces, to 0.03 eV/Å unless a doubt says otherwise, by our optimiser, in which a learned potential only chooses the next point. Each energy is then a single point from a fresh start, with its total moment held at a whole number. Where a closed shell on a slab had orbitals that polarise easily, or a narrow gap, a start with opposed moments was tried too, and a triplet if that won, if the gap was narrow or, in r²SCAN+rVV10, if one atom had filled and empty levels close together. A molecule with a small gap was tried at other total moments. Other methods began from r²SCAN+rVV10's moments, and on a slab kept an open shell's total. The lowest state is given, and that search can miss a lower one. The values in HSE06-D3(BJ), rev-vdW-DF2 and RPBE are such single points on r²SCAN+rVV10's structures, and not those methods' own minima or saddles. RPBE has no dispersion term, so can put a state that dispersion binds, as it does a large adsorbed molecule, far too high. Short launches in RPBE start each run, seed its spins, and print the charges of r²SCAN+rVV10's orbitals, which they then hold still. Their energies and forces, of which VASP can warn, aren't used.", "search": "Paths were searched with the potential PET-MAD (PET-MAD-S 1.6, learned from r²SCAN without spin), with D3(BJ) added. From 8 choices of reacting atoms it relaxed 224 poses with the bonds half made, tried to climb from 32 of them to saddles, and drove the bonds from 20 other starts, and found 48 paths, repeats included. The choices were of these sorts: at an OH bonded to one Ta, with that group's own hydrogen; at an OH bonded to one Ta, with the proton of a neighbour, an OH bonded to one Ta. A second learned potential made 176 further searches for saddles and relaxed 200 poses of the adsorbed gas. The path that is given began as the second potential's proposal. 5 of the lowest paths were then tried in DFT. The record gives one that runs downhill from the gas if there is one, and otherwise the lowest, preferring those without side reactions. Each saddle has a negative curvature in DFT, and was followed down on both sides. A lower path, or another reaction altogether, may exist. Any barrier between the gas and the path's start wasn't searched for in DFT.", "zero_point_terms": "They are harmonic, from the vibrations of 16 atoms at and around the reacting bonds, with all the others held. Each is for r²SCAN+rVV10's own states, and needn't suit a method whose value is between others. DFT's are from central differences of 0.03 Å, which soften the turning of an X–H, so that a free H₂'s or HF's reads up to about 200i cm⁻¹. "}, "known_errors": ["This sort of step missed our check against measurements. Against 4 measured apparent activation energies, of silanes with silica's OH and of water with Al–CH₃, with zero-point terms added, r²SCAN+rVV10 was off by 0.27 eV on average (31% of their mean size), and too low in 2. On the same structures the error was 0.26 eV (30%) in HSE06-D3(BJ), 0.28 eV (33%) in rev-vdW-DF2, 0.48 eV (56%) in RPBE. Of 5 differences over 0.3 eV between those cases, r²SCAN+rVV10 had the right sign in 3, and was off by 0.45 eV (55%) on average. One reference was measured in supercritical CO₂, and one is our slope through two measured rates. No barrier of a metal precursor, or on a nitride, was checked. As a rough test of energies, one molecule's ligand exchanges in r²SCAN+rVV10 released this share of a whole cycle's measured heat, which includes the film's condensation: 72% for Al₂O₃. These checks, and any counts of repeated searches, are from calculations in our DFT code, another code. On our DFT code's structures for 81 cases, VASP's barriers and energies differed from that code's by a mean 0.016 eV in r²SCAN+rVV10 (1.4% of their mean size), by 0.009 eV or less in HSE06-D3(BJ) and RPBE (under 1%), and by 0.031 eV in rev-vdW-DF2 (3%). In the 38 quickest of 64 cases that were repeated whole, r²SCAN+rVV10's values differed by a median 0.013 eV (1%). But three of those searches ended with another path or site, and had values up to fourfold, or 1.5 eV, apart.", "In 97 random steps of this kind, searched with one potential, a second search with twice the tries found a path more than 0.1 eV lower, or one with no barrier, in 16, where barriers averaged 0.9 eV. Three slower ones hadn't ended, and neither search can find a mechanism that wasn't among its routes.", "In our DFT code, a finer k-mesh moved barriers and reaction energies by under 0.01 eV on average (under 1%), and by 0.17 eV at most.", "Energies are electronic ones, extrapolated to no smearing, with no zero-point, thermal or entropy terms and no spin–orbit coupling. They hold for this slab and coverage, and the slab's size wasn't varied for this case."], "reacting_bonds": {"site_and_mechanism": "at an OH bonded to one Ta, with that group's own hydrogen", "bonds_to_form": ["H118–C126", "Al121–O117"], "bonds_to_break": ["O117–H118", "Al121–C126"]}, "outcome": "One saddle was found on the path.", "values": [{"quantity": "barrier", "definition": "The energy of the saddle less that of the adsorbed complex. The path itself starts 0.31 eV above the latter, and no barrier between those two was calculated.", "eV": {"r²SCAN+rVV10": 0.79, "HSE06-D3(BJ)": 0.78, "rev-vdW-DF2": 0.74, "RPBE": 0.7}, "agreement": "The slab's 3 methods with dispersion span 0.05 eV, or 6% of r²SCAN+rVV10's value.", "zero_point_term_to_add_eV": {"r²SCAN+rVV10": -0.09}}, {"quantity": "saddle's energy from the gas", "definition": "The energy of the saddle less that of the reactants apart. It's negative where the saddle lies below the gas's level.", "eV": {"r²SCAN+rVV10": -0.78, "HSE06-D3(BJ)": -0.71, "rev-vdW-DF2": -0.62, "RPBE": 0.21}, "agreement": "The slab's 3 methods with dispersion agree on the sign, and span 0.16 eV, or 21% of r²SCAN+rVV10's value. RPBE, without dispersion, has the opposite sign to r²SCAN+rVV10.", "zero_point_term_to_add_eV": {"r²SCAN+rVV10": -0.01}}, {"quantity": "reverse barrier", "definition": "The energy of the saddle less that of the path's end.", "eV": {"r²SCAN+rVV10": 2.04, "HSE06-D3(BJ)": 2.03, "rev-vdW-DF2": 1.95, "RPBE": 1.87}, "agreement": "The slab's 3 methods with dispersion span 0.09 eV, or 4% of r²SCAN+rVV10's value.", "zero_point_term_to_add_eV": {"r²SCAN+rVV10": -0.13}}, {"quantity": "adsorption energy", "definition": "The energy of the adsorbed complex less that of the reactants apart. It's negative where the gas binds, before it reacts. Only places near the reacting sites were searched.", "eV": {"r²SCAN+rVV10": -1.57, "HSE06-D3(BJ)": -1.49, "rev-vdW-DF2": -1.36, "RPBE": -0.49}, "agreement": "The slab's 3 methods with dispersion agree on the sign, and span 0.21 eV, or 13% of r²SCAN+rVV10's value. RPBE, without dispersion, has the same sign as r²SCAN+rVV10.", "zero_point_term_to_add_eV": {"r²SCAN+rVV10": 0.08}}, {"quantity": "reaction energy", "definition": "The energy of the products apart less that of the reactants apart. It's negative where the step releases energy. The surface after was relaxed from this path's end, and may not be in its lowest form.", "eV": {"r²SCAN+rVV10": -2.73, "HSE06-D3(BJ)": -2.65, "rev-vdW-DF2": -2.49, "RPBE": -1.71}, "agreement": "The slab's 3 methods with dispersion agree on the sign, and span 0.24 eV, or 9% of r²SCAN+rVV10's value. RPBE, without dispersion, has the same sign as r²SCAN+rVV10.", "zero_point_term_to_add_eV": {"r²SCAN+rVV10": 0.1}}, {"quantity": "reaction energy to the lowest product found", "definition": "The same equation's energy, to the lowest product of a separate search over sites and conformers, which a learned potential proposed and DFT relaxed. No path to that product was calculated. This case's series take this value. Its route or site, before it relaxed: at an OH on Ta, relaxed from the form that GaMe₃'s search found, with the protons on and beside the graft free to move. In it O103 is bonded to Si81 and Ta110; O111 is bonded to H113 and Ta110; H113 is bonded to O111; O114 is bonded to H116, Al121 and Ta110; H116 is bonded to O114; O117 is bonded to H118, Al121 and Ta110; H118 is bonded to O117; O119 is bonded to H120 and Ta110; H120 is bonded to O119; Al121 is bonded to O114, O117, C130 and C126.", "eV": {"r²SCAN+rVV10": -3.36, "HSE06-D3(BJ)": -3.25, "rev-vdW-DF2": -3.12, "RPBE": -2.51}, "agreement": "The slab's 3 methods with dispersion agree on the sign, and span 0.24 eV, or 7% of r²SCAN+rVV10's value. RPBE, without dispersion, has the same sign as r²SCAN+rVV10."}, {"quantity": "reaction energy before anything leaves", "definition": "The energy of the path's end less that of the reactants apart.", "eV": {"r²SCAN+rVV10": -2.81, "HSE06-D3(BJ)": -2.74, "rev-vdW-DF2": -2.56, "RPBE": -1.66}, "agreement": "The slab's 3 methods with dispersion agree on the sign, and span 0.25 eV, or 9% of r²SCAN+rVV10's value. RPBE, without dispersion, has the same sign as r²SCAN+rVV10.", "zero_point_term_to_add_eV": {"r²SCAN+rVV10": 0.12}}, {"quantity": "desorption energy of what leaves", "definition": "The energy of the products apart less that of the path's end. It includes the surface's relaxation afterwards, and no barrier to it was searched for.", "eV": {"r²SCAN+rVV10": 0.08, "HSE06-D3(BJ)": 0.1, "rev-vdW-DF2": 0.07, "RPBE": -0.05}, "agreement": "The slab's 3 methods with dispersion agree on the sign, and span 0.03 eV. RPBE, without dispersion, has the opposite sign to r²SCAN+rVV10.", "zero_point_term_to_add_eV": {"r²SCAN+rVV10": -0.02}}], "rate_constants": {"about": "log₁₀ of rates in s⁻¹ over one saddle at one site, by harmonic transition-state theory. Each takes its method's energies, and r²SCAN+rVV10's quantum vibrations of the atoms that the zero-point terms cover, with those under 50 cm⁻¹ raised to that. The spread is that of the methods with dispersion. It isn't the whole error, since tunnelling, other paths, anharmonic motion and the other atoms' entropy are left out. None is given where a barrier is too low for the theory, or from a molecule that the method binds by under 3kT. They haven't been checked against measurements, and aren't rates of growth or etching.", "tables": [{"of": "From the adsorbed complex over the saddle. The molecule can desorb instead, so this doesn't rank gases by how readily they react.", "rates": [{"celsius": 100, "log10_per_second": {"r²SCAN+rVV10": 4.2, "HSE06-D3(BJ)": 4.3, "rev-vdW-DF2": 4.9, "RPBE": 5.4}, "spread_in_decades": 0.7}, {"celsius": 200, "log10_per_second": {"r²SCAN+rVV10": 6.3, "HSE06-D3(BJ)": 6.4, "rev-vdW-DF2": 6.8, "RPBE": 7.2}, "spread_in_decades": 0.5}, {"celsius": 300, "log10_per_second": {"r²SCAN+rVV10": 7.6, "HSE06-D3(BJ)": 7.7, "rev-vdW-DF2": 8.0, "RPBE": 8.4}, "spread_in_decades": 0.4}, {"celsius": 400, "log10_per_second": {"r²SCAN+rVV10": 8.5, "HSE06-D3(BJ)": 8.6, "rev-vdW-DF2": 8.9, "RPBE": 9.2}, "spread_in_decades": 0.4}]}]}, "notes": ["In the search for the lowest product the protons around the graft could move. So its bridging O usually keeps an H, with a neighbouring group having lost one instead, and the graft can gain a further bond to the surface. The equation shows neither.", "HSE06-D3(BJ)'s exact exchange is on VASP's coarser grid (PRECFOCK = Fast). "], "states": {"about": "All of these are r²SCAN+rVV10's, unless a key names another method. An atom's number is its place in the cell, and a bonded neighbour is any atom within about 1.3 times the sum of the covalent radii, which at a saddle can be a mere contact. Energies count from the surface before the step, with any arriving gas far away. An imaginary wavenumber is from DFT's curvature along a direction that the optimiser's model gave, so its size is roughly a lower limit. Stiff vibrations are the harmonic ones above 1300 cm⁻¹, of the atoms around the reacting bonds alone. A slab's gap and edges are those of the whole thin slab at its k-points, surface states and underside included, so they aren't the material's own. Where a molecule has no bound empty level, its LUMO is a state of its box. The dipole is the whole cell's, and is positive where its positive end is on top. Bader's charges are from VASP's smooth valence density, in basins that critic2 found, and in tests lay up to 0.23 e from those of our DFT code (about 6% of Si's, and 10% of H's). ", "in_order": [{"state": "the surface before the step", "is": "a minimum", "lengths_Å": {"O117–H118": 0.96}, "stiff_vibrations_per_cm": [3841], "bonded_neighbours_Å": {"O117": "H118 0.96, Ta110 1.88", "H118": "O117 0.96"}, "bader_charges_e": {"O117": -1.23, "H118": 0.69}, "gap_eV": {"r²SCAN+rVV10": 5.74, "HSE06-D3(BJ)": 6.96}, "band_edges_from_the_vacuum_eV": {"r²SCAN+rVV10": {"highest_filled": -7.53, "lowest_empty": -1.79}, "HSE06-D3(BJ)": {"highest_filled": -8.42, "lowest_empty": -1.46}}, "dipole_e_Å": 0.16}, {"state": "the arriving gas", "is": "a molecule of AlC₃H₉", "lengths_Å": {"Al121–C126": 1.95}, "bonded_neighbours_Å": {"Al121": "C126 1.95, C122 1.95, C130 1.95", "C126": "H127 1.09, H128 1.10, H129 1.10, Al121 1.95"}, "bader_charges_e": {"Al121": 2.25, "C126": -0.66}, "homo_lumo_gap_eV": {"r²SCAN+rVV10": 5.73, "HSE06-D3(BJ)": 6.39}}, {"state": "the adsorbed complex", "is": "a minimum off the path, the lowest that was found with the gas whole, which may lie at another site", "energy_eV": -1.57, "lengths_Å": {"Al121–C126": 1.96, "Al121–O119": 1.9, "Al121–H120": 2.37}, "bonded_neighbours_Å": {"O119": "H120 0.97, Al121 1.90, Ta110 2.09", "H120": "O119 0.97", "Al121": "O119 1.90, C126 1.96, C130 1.98, C122 2.03", "C126": "H128 1.10, H129 1.10, H127 1.10, Al121 1.96"}, "bader_charges_e": {"O119": -1.4, "H120": 0.65, "Al121": 2.32, "C126": -0.64, "sum over the atoms from the gas": 0.07}, "gap_eV": {"r²SCAN+rVV10": 3.74, "HSE06-D3(BJ)": 4.71}, "dipole_e_Å": -0.21, "other_bonds_since_the_reactants": "O119–Al121 formed"}, {"state": "the path's start", "is": "a minimum", "energy_eV": -1.26, "lengths_Å": {"H118–C126": 2.64, "Al121–O117": 1.95, "O117–H118": 0.97, "Al121–C126": 1.98}}, {"state": "the saddle", "is": "a saddle", "energy_eV": -0.78, "lengths_Å": {"H118–C126": 1.56, "Al121–O117": 1.88, "O117–H118": 1.13, "Al121–C126": 2.1}, "angles_deg": {"O117–H118–C126": 151, "Al121–C126–H118": 58, "H118–O117–Al121": 70, "C126–Al121–O117": 82}, "imaginary_wavenumber_per_cm": 943, "bonded_neighbours_Å": {"O117": "H118 1.13, Al121 1.88, Ta110 1.91", "H118": "O117 1.13, Al121 1.83", "Al121": "H118 1.83, O117 1.88, C122 1.96, C130 1.96, C126 2.10", "C126": "H128 1.09, H127 1.10, H129 1.10, Al121 2.10"}, "bader_charges_e": {"O117": -1.34, "H118": 0.54, "Al121": 2.32, "C126": -0.59}, "gap_eV": {"r²SCAN+rVV10": 4.34, "HSE06-D3(BJ)": 5.27}, "dipole_e_Å": 0.34}, {"state": "the path's end", "is": "a minimum", "energy_eV": -2.81, "lengths_Å": {"H118–C126": 1.09, "Al121–O117": 1.81, "O117–H118": 2.62, "Al121–C126": 3.8}, "bonded_neighbours_Å": {"O117": "Al121 1.81, Ta110 1.82", "H118": "C126 1.09", "Al121": "O117 1.81, O98 1.90, C122 1.96, C130 1.96", "C126": "H118 1.09, H128 1.09, H127 1.09, H129 1.09"}, "bader_charges_e": {"O117": -1.24, "H118": 0.01, "Al121": 2.36, "C126": 0.12}, "gap_eV": {"r²SCAN+rVV10": 3.96, "HSE06-D3(BJ)": 4.92}, "dipole_e_Å": -0.1, "other_bonds_since_the_reactants": "O98–Al121 formed"}, {"state": "the surface after the step", "is": "a minimum", "lengths_Å": {"Al121–O117": 1.81}, "bonded_neighbours_Å": {"O117": "Al121 1.81, Ta110 1.82", "Al121": "O117 1.81, O98 1.89, C122 1.96, C130 1.96"}, "bader_charges_e": {"O117": -1.24, "Al121": 2.36}, "gap_eV": {"r²SCAN+rVV10": 3.96, "HSE06-D3(BJ)": 4.91}, "band_edges_from_the_vacuum_eV": {"r²SCAN+rVV10": {"highest_filled": -6.24, "lowest_empty": -2.28}, "HSE06-D3(BJ)": {"highest_filled": -6.84, "lowest_empty": -1.93}}, "dipole_e_Å": -0.09, "other_bonds_since_the_reactants": "O98–Al121 formed"}, {"state": "the leaving gas", "is": "a molecule of CH₄", "lengths_Å": {"H118–C126": 1.09}, "bonded_neighbours_Å": {"H118": "C126 1.09", "C126": "H127 1.09, H128 1.09, H118 1.09, H129 1.09"}, "bader_charges_e": {"H118": 0.0, "C126": 0.0}, "homo_lumo_gap_eV": {"r²SCAN+rVV10": 9.68, "HSE06-D3(BJ)": 10.15}}]}, "structures": {"about": "Positions in Å of the reacting groups and the atoms that hold them, with the vacuum along +z. The slab is periodic in its plane, so two bonded atoms may be printed a cell apart. The minima and saddles are r²SCAN+rVV10's.", "the path's start": "O98 1.60 11.20 13.88; Ta110 2.78 11.21 15.43; O117 1.20 10.85 16.59; H118 1.41 10.91 17.53; Al121 -0.73 10.54 16.51; C122 -1.01 8.84 15.53; H123 -1.17 8.96 14.45; H124 -1.90 8.35 15.96; H125 -0.20 8.12 15.66; C126 -1.00 10.41 18.47; H127 -0.58 11.26 19.03; H128 -0.58 9.50 18.91; H129 -2.07 10.40 18.71; C130 -1.38 12.19 15.64; H131 -0.81 12.37 14.72; H132 -2.44 12.09 15.37; H133 -1.27 13.06 16.30", "the saddle": "O98 1.65 11.24 13.82; Ta110 2.69 11.14 15.46; O117 1.17 10.67 16.52; H118 0.74 10.66 17.56; Al121 -0.70 10.49 16.46; C122 -1.31 8.75 15.80; H123 -1.42 8.76 14.71; H124 -2.29 8.51 16.24; H125 -0.64 7.93 16.06; C126 -0.46 10.50 18.54; H127 0.04 11.23 19.18; H128 -0.32 9.51 18.98; H129 -1.53 10.75 18.66; C130 -1.45 12.16 15.74; H131 -0.85 12.42 14.86; H132 -2.50 12.05 15.43; H133 -1.38 12.99 16.45", "the path's end": "O98 1.29 11.03 14.07; Ta110 2.88 11.23 15.67; O117 1.36 10.93 16.61; H118 -0.38 10.50 18.52; Al121 0.01 10.69 15.43; C122 -0.65 8.85 15.31; H123 -1.21 8.68 14.39; H124 -1.31 8.63 16.15; H125 0.17 8.12 15.34; C126 -1.36 10.25 18.94; H127 -1.57 10.89 19.80; H128 -1.35 9.20 19.26; H129 -2.13 10.39 18.19; C130 -1.21 12.23 15.55; H131 -0.67 13.11 15.19; H132 -2.13 12.07 14.97; H133 -1.50 12.41 16.59"}, "run_times": ["search for the lowest product with the learned potential PET-MAD and D3(BJ), 6 runs (118 to 133 atoms): 311 to 740 s each on 16 vCPUs (AMD EPYC, Intel Xeon).", "first guesses at the step's saddles with the learned potential PET-MAD and D3(BJ), 6 runs (118 to 133 atoms): 310 to 656 s each on 16 vCPUs (AMD EPYC, Intel Xeon).", "relaxations with a learned potential, and not DFT, 7 runs (116 to 133 atoms): 23 to 79 s each on one shared H100.", "checks of the proposed structures with the learned potential PET-MAD and D3(BJ), 7 runs (118 to 133 atoms): 32 to 676 s each on 8 vCPUs (AMD EPYC, Intel Xeon).", "r²SCAN+rVV10 relaxation in VASP, with the learned potential PET-MAD choosing the steps (112 atoms): 765 s on 16 vCPUs (AMD EPYC).", "r²SCAN+rVV10 single point in VASP, after a rough start in RPBE, 42 runs (112 to 133 atoms): 269 to 1,543 s each on 32 vCPUs (AMD EPYC, Intel Xeon).", "r²SCAN+rVV10 relaxation of a molecule in VASP, with the learned potential PET-MAD choosing the steps, 5 runs (3 to 13 atoms): 92 to 1,055 s each on 8 vCPUs (AMD EPYC, Intel Xeon).", "r²SCAN+rVV10 single point of a molecule in VASP, after a rough start in RPBE, 5 runs (3 to 13 atoms): 86 to 684 s each on 8 vCPUs (AMD EPYC, Intel Xeon).", "r²SCAN+rVV10 relaxation in VASP, with the learned potential PET-MAD choosing the steps, 38 runs (116 to 133 atoms): 262 to 3,322 s each on 32 vCPUs (AMD EPYC, Intel Xeon).", "search for the step's paths with the learned potential PET-MAD and D3(BJ) (133 atoms): 4,669 s on 16 vCPUs (AMD EPYC).", "searches for saddles and their ends with a learned potential, and not DFT, 3 runs (133 atoms): 19 to 198 s each on one shared H100.", "turning groups about their bonds, with no energies: 3 s on 4 vCPUs (AMD EPYC).", "r²SCAN+rVV10 search for saddles and their ends in VASP, with the learned potential PET-MAD choosing the steps (133 atoms): 10,389 s on 32 vCPUs (AMD EPYC).", "relaxations with the learned potential PET-MAD and D3(BJ), 2 runs (128 atoms): 81 to 85 s each on 16 vCPUs (AMD EPYC, Intel Xeon).", "rev-vdW-DF2 single point in VASP, after a rough start in RPBE, 6 runs (120 to 133 atoms): 536 to 829 s each on 16 vCPUs (AMD EPYC, Intel Xeon).", "RPBE single point in VASP, after a rough start in RPBE, 6 runs (120 to 133 atoms): 431 to 691 s each on 16 vCPUs (AMD EPYC, Intel Xeon).", "HSE06-D3(BJ) single point in VASP, after a rough start in RPBE, 6 runs (120 to 133 atoms): 781 to 7,172 s each on 32 vCPUs (AMD EPYC, Intel Xeon).", "rev-vdW-DF2 single point of a molecule in VASP, after a rough start in RPBE, 2 runs (5 to 13 atoms): 30 to 67 s each on 8 vCPUs (AMD EPYC).", "RPBE single point of a molecule in VASP, after a rough start in RPBE, 2 runs (5 to 13 atoms): 17 to 40 s each on 8 vCPUs (AMD EPYC).", "HSE06-D3(BJ) single point of a molecule in VASP, after a rough start in RPBE, 2 runs (5 to 13 atoms): 24 to 89 s each on 8 vCPUs (AMD EPYC).", "r²SCAN+rVV10 force constants by finite differences in VASP, 5 runs (120 to 133 atoms): 1,535 to 25,065 s each on 32 vCPUs (AMD EPYC, Intel Xeon).", "r²SCAN+rVV10 force constants by finite differences in VASP, 2 runs (5 to 13 atoms): 524 to 3,906 s each on 8 vCPUs (AMD EPYC)."]}